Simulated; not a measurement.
{"formula": "Tl2Cu2USe4", "space_group": "C2/m", "property": "orbital make-up of the electronic states", "method": {"name": "r²SCAN+rVV10, with Löwdin's projections of the states", "program": "our DFT code", "known_error": "In our tests on 61 crystals, our DFT code and VASP agreed within 0.05 eV on a centre and 1 point on a share nine times in ten, but another choice of orbitals often changes a share by 10 to 60% of itself, and typically moves a centre by 0.1 eV, or by 0.3 for an early metal's d and 0.7 for a metal's p."}, "notes": ["Our DFT code projects the states on free atoms' orbitals, made orthogonal by Löwdin's method, and our own script averages over energy, so counts and shares are approximate.", "A shell's centre is the mean energy of the middle 80% of its filled states, over all its element's atoms, and its marks are the means around their 10% and 90% points. Its count includes its share of the bonds, so a formally empty shell has one too.", "Energies are from the valence-band top, and states are counted down to −12 eV, or −17 for Tl 6s, Tl 6p, U 6d and Se 4p. A shell may have gaps between its marks, so its centre is a mean and needn't be a level. Weight in a distant band can pull a mark far out, and the centre too.", "In reality the 5f states of U are much changed by spin–orbit coupling and by correlation, which are left out, so their figures are only a rough guide.", "The shares of the highest filled and the lowest empty state are means over any states that are degenerate with them. Those within 0.3 eV can differ, since a flatter band nearby can outweigh that state.", "The rest of the states lies in shells that aren't named, such as most elements' outer s, or in no orbital, as between the atoms. Most metals' empty p shells aren't projected on, so their neighbours' counts and shares take in part of that weight.", "The d shell of U is wide enough to take in part of the neighbours' states, so its weight in the filled states can be too high.", "These states are calculated without spin–orbit coupling, which would split Se 4p and Tl 6p, and could mix or swap the make-up of the band edges.", "The remaining notes are on the crystal's structure and ground state.", "A partly filled 5f shell has several states in r²SCAN, and a calculation can end in one that is up to 0.1 eV per atom above the lowest, with another gap and another ranking of the magnetic orders.", "The ground state's moments on uranium are the spins alone, without the orbital moments that spin–orbit coupling brings. The real moments on uranium, and their order, may be quite different, or they may vanish.", "r²SCAN puts the filled 5f levels of uranium too high and the empty ones too low, so the real gap may be much wider than r²SCAN's.", "The ground state's two gaps alone don't show whether spin–orbit coupling has inverted the bands.", "With spin–orbit coupling a gap in r²SCAN+rVV10 is usually too narrow, unless the bands are inverted, so it needn't be nearer the real one than the gap without.", "r²SCAN+rVV10 can choose the wrong magnetic order, or give one to a crystal that really has none."], "values": {"filled_shells": {"Tl 6s": {"electrons_per_atom": 1.9, "centre_eV": -5.45, "lower_mark_eV": -6.9, "upper_mark_eV": -2.3}, "Tl 6p": {"electrons_per_atom": 0.9, "centre_eV": null, "lower_mark_eV": null, "upper_mark_eV": -1.6}, "Cu 3d": {"electrons_per_atom": 9.7, "centre_eV": -2.56, "lower_mark_eV": -4.0, "upper_mark_eV": -1.3}, "U 6d": {"electrons_per_atom": 2.5, "centre_eV": null, "lower_mark_eV": null, "upper_mark_eV": -1.6}, "U 5f": {"electrons_per_atom": 3.0, "centre_eV": -0.92, "lower_mark_eV": -2.8, "upper_mark_eV": -0.3}, "Se 4p": {"electrons_per_atom": 4.5, "centre_eV": -3.42, "lower_mark_eV": -5.6, "upper_mark_eV": -1.3}}, "shares_within_0.3_eV_of_the_valence_band_top_percent": {"U 5f": 77, "Se 4p": 14, "U 6d": 4, "Cu 3d": 3, "Tl 6p": 1, "the rest": 1}, "shares_within_0.3_eV_of_the_conduction_band_bottom_percent": {"U 5f": 77, "Se 4p": 9, "Tl 6p": 7, "Cu 3d": 2, "U 6d": 1, "the rest": 4}, "shares_of_the_highest_filled_state_percent": {"U 5f": 79, "Se 4p": 18, "Cu 3d": 3, "the rest": 1}, "shares_of_the_lowest_empty_state_percent": {"U 5f": 79, "Tl 6p": 8, "Se 4p": 6, "Cu 3d": 2, "U 6d": 1, "the rest": 3}, "other_spins_edge_below_the_valence_band_top_eV": 0.43, "other_spins_edge_above_the_conduction_band_bottom_eV": 0.54, "top_and_bottom_have_opposite_spins": false}, "structure": {"cell": {"a": 14.67, "b": 4.058, "c": 7.881, "beta": 109.3}, "sites": [["Tl", "4i", 0.137, 0, 0.5671], ["Cu", "4i", 0.3158, 0, 0.0098], ["U", "2a", 0, 0, 0], ["Se", "4i", 0.2008, 0, 0.1808], ["Se", "4i", 0.4763, 0, 0.2369]], "relaxed_in": "r²SCAN+rVV10", "starting_structure": "a calculated one from the Alexandria database"}, "ground_state": {"method": "r²SCAN+rVV10", "program": "our DFT code", "energy_above_hull_meV_per_atom": 1, "magnetic_order": "ferromagnetic"}, "notes_on_the_results": {"notes": ["Part of Tl 6p lies far down, among the s bands, which pull its lower mark down to −13.5 eV, and can pull its centre too, which comes out at −5.18 eV, so neither is given as a value.", "Part of U 6d lies far down, among the s bands, which pull its lower mark down to −13.5 eV, and can pull its centre too, which comes out at −4.74 eV, so neither is given as a value."]}, "run_times": {"this_property": ["Our DFT code, r²SCAN+rVV10 single point with density of states (9 atoms, 256 k-points, 1,568-point k-mesh for the density of states, spin-polarised): 3.8 min on 16 vCPUs (Intel Xeon).", "Our DFT code, r²SCAN+rVV10 single point with density of states (9 atoms, 726 k-points, 1,568-point k-mesh for the density of states, spin-polarised): 6.0 min on 32 vCPUs (Intel Xeon).", "Together these used 4.2 vCPU-hours."]}}